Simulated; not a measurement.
{"formula": "La2Rh3Ir2B4", "space_group": "Fmmm", "property": "electric field gradients and quadrupole couplings", "method": {"name": "r²SCAN", "program": "dft", "known_error": "These runs use's own PAW data, which differ from the ground state's."}, "notes": ["The gradients are for atoms at rest. Vzz is the tensor's principal value of largest size. A coupling is the size of eQVzz/h, for the isotope's tabulated quadrupole moment Q (Stone, IAEA, INDC(NDS)-0833, 2021). A site's number counts its element's sites in the structure's order.", "Spin–orbit coupling is left out, which can move the gradients at and beside Ir. In our tests it moved some heavy elements' by next to nothing, and Bi's in Bi₂Se₃ by over half."], "caution": "Some of these results are doubtful; see the notes after them.", "values": {"sites": {"La": {"Vzz_1e21_V_per_m2": 22.0, "asymmetry": 0.92, "isotope": "139La", "quadrupole_coupling_size_MHz": 110, "highest_NQR_line_MHz": 21.4}, "Rh1": {"Vzz_1e21_V_per_m2": 6.61, "asymmetry": 1.0}, "Rh2": {"Vzz_1e21_V_per_m2": 5.28, "asymmetry": 0.24}, "Ir": {"Vzz_1e21_V_per_m2": 18.5, "asymmetry": 0.23, "Vzz_axis": "along b", "isotope": "191Ir", "quadrupole_coupling_size_MHz": 366, "highest_NQR_line_MHz": 184}, "B": {"Vzz_1e21_V_per_m2": 0.73, "asymmetry": 0.47, "isotope": "11B", "quadrupole_coupling_size_MHz": 0.712, "highest_NQR_line_MHz": 0.369}}}, "structure": {"cell": {"a": 5.522, "b": 10.118, "c": 11.323}, "sites": [["La", "8i", 0, 0, 0.3587], ["Rh", "4a", 0, 0, 0], ["Rh", "8e", 0.25, 0.25, 0], ["Ir", "8f", 0.25, 0.25, 0.25], ["B", "16m", 0, 0.1612, 0.1308]], "relaxed_in": "r²SCAN", "starting_structure": "a calculated one, made by putting other elements into a structure from the Materials Project or the Crystallography Open Database and relaxing it with the learned potential PET-OMat"}, "ground_state": {"method": "r²SCAN", "program": "dft", "energy_above_hull_meV_per_atom": 2, "magnetic_order": "none"}, "notes_on_the_results": {"notes": ["By Löwdin's projections in the DFT code, Ir's d orbitals hold 7.79 electrons, and dxy + dx²−y² − (dxz + dyz)/2 − dz² is −0.30, with z along the axis of Vzz. These counts move charge from anions to cations, so they compare only between sites with like neighbours, and to about 0.03 electron. A positive imbalance makes Vzz more positive, but uneven p orbitals, which aren't counted, often outweigh it.", "The gradient at Ir is less sure than the known error says.", "At La, Rh1, Rh2 and B, a coarser mesh of k-points may change the gradient by up to a quarter, or by 0.04 × 10²¹ V/m² where it is small.", "Where the asymmetry is near 1, Vzz's sign and axis say little."]}, "run_times": {"this_property": ["r²SCAN single point with electric field gradients (11 atoms, 1,372 k-points): 1.8 min on 4 vCPUs (Intel Xeon).", "r²SCAN single point with electric field gradients on a coarser k-mesh as a check (11 atoms, 640 k-points): 55 s on 4 vCPUs (Intel Xeon).", "r²SCAN single point (11 atoms, 640 k-points): 13 s on 16 vCPUs (AMD EPYC).", "Together these used 14 vCPU-minutes."]}}